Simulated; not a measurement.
{"material": "amorphous SiO₂/largely crystalline HfO₂ with an oxide layer of 75% Al and 25% Ti", "family": "dipole layers between amorphous silica and largely crystalline hafnia", "design": {"dopant": "Al", "codopant": "Ti", "share": 25}, "added_cations_1e14_per_cm2": {"Al": 5.44, "Ti": 1.81}, "method": "Learned potentials made this structure. NEP89 quenched the two films, and PET-MAD relaxed them, and then, with every mass set to 25 u, melted the middle of the stack at 5000 K, held it at 3200 K for 4.5 ps, cooled it to 1400 K in 9 ps and then to 100 K, and relaxed it. r²SCAN at 500 eV (PAW, Γ point, dipole correction) then relaxed it for up to 12 steps, towards 0.12 eV/Å. Atoms tagged 0 stayed where the potentials put them, and those tagged 2 moved as one body. The undoped stacks' and crystalline oxides' values were calculated beforehand in the DFT code, with the same PAW files. A threshold shift is the vacuum step of a blank, which is the same stack with a layer of HfO₂, less this stack's.", "check_against_measurements": "This method missed its check: for six elements, differences between mean shifts were 0.32 V off, where 0.25 was allowed and predicting no change gives 0.44. That supports a large change's direction, and not its size. The other quantities are unchecked. Measured with Al alone, in other stacks: +40 mV for each 10¹⁴/cm² (Suarez-Segovia et al., IEEE Electron Device Letters), and +0.12 V for 0.56 nm of its oxide (Zheng et al., IEEE Transactions on Electron Devices, 2022). Measured with Ti alone, in other stacks: about +0.25 V for 1 nm of its oxide (Maeng et al., Applied Physics Letters 96, 082905, 2010).", "limits": "There is no silicon channel, gate metal or fixed charge, and the layer was put at the interface by hand. The potentials have no explicit long-range electrostatics. PET-MAD's energies favour large dipoles more than r²SCAN's do, so it probably exaggerates differences between layers. The slab's free faces can set its gap. The melt's height is fixed by an assumed volume for each oxide, which the added thickness mostly repeats.", "note": "This is one small glass. Its step scatters from glass to glass by 0.6 to 1.2 V, depending on the layer, so only the mean of many is a prediction. A state's shares are as the DFT code divides it among the atoms, and another division would give other shares.", "zero_of_the_shifts": "The blank only adds HfO₂ to HfO₂, which should shift nothing, yet its vacuum step lies 0.26 ± 0.05 V from that of the stack with no layer, for an unknown cause. So the zero of these shifts is unsure by about that much, and those from the blank were mostly more negative than the measured ones.", "threshold_shift_of_all_cells_V": {"mean": 0.167, "standard_error": 0.069, "cells": 128, "mean_from_the_stack_with_no_layer": 0.431}, "r2SCAN": {"vacuum_step_hafnia_less_silica_eV": -1.79, "slab_gap_eV": 3.976, "highest_filled_state_shares": {"Si": 0.0, "O": 0.95, "Hf": 0.05, "Al": 0.0, "Ti": 0.0}, "lowest_empty_state_shares": {"Si": 0.0, "O": 0.38, "Hf": 0.51, "Al": 0.01, "Ti": 0.09}, "threshold_shift_V": 0.828, "largest_force_left_eV_per_angstrom": 0.748, "dopants": {"Al": {"effective_coordination_number": 3.79, "oxygen_bond_angstrom": 1.766, "share_of_its_oxygens_on_Si": 0.18, "share_of_its_oxygens_on_Hf": 0.82}, "Ti": {"effective_coordination_number": 3.94, "oxygen_bond_angstrom": 1.805, "share_of_its_oxygens_on_Si": 0.62, "share_of_its_oxygens_on_Hf": 0.25}}, "Si_O_Si_bridges": 42, "oxygens_on_one_Si": 12, "O_O_bonds": 0}, "structure_from_the_learned_potentials": {"cell_angstrom": [10.5, 10.5, 29.0], "elements": "Si O Si O O Si Si O Si O O O O Si O Si O O O O Si O Si O O Si Si Si O O O O Si O O Si O O O Si O O O Si O Si O O O O O O O Si Si O O O O O O O Si Si Si O Si O O Si O O Hf Hf Hf Hf Hf O O O Hf Hf O Hf Hf O O O O O O Hf O O O O O O Hf Hf O Hf O O O O O O Hf O O O Hf O Hf O Hf Hf O O O O O Hf O Hf O O O O O Hf Hf O Hf Hf O O O O O O O O O Al Al O Al O O O O Al O O O Al O O Al Ti O O Ti", "tags": "111100101001000000000101111000010101001010100010101100110001111111110011222122222111221121121212111112121112121222121121221212121221122121112122111111111111111111111", "positions_angstrom": [[7.095, 4.78, 9.255], [4.612, 0.878, 13.795], [1.183, 0.938, 11.932], [0.461, 10.469, 13.04], [0.617, 8.298, 5.942], [5.634, 7.336, 8.623], [5.087, 3.185, 10.91], [6.863, 6.361, 9.072], [4.358, 6.395, 15.893], [8.092, 10.269, 8.018], [0.619, 5.64, 6.078], [4.838, 7.955, 9.92], [3.835, 1.949, 5.452], [0.667, 4.243, 6.908], [4.625, 6.351, 7.797], [8.202, 0.136, 6.424], [4.425, 3.103, 7.693], [7.179, 9.641, 5.612], [0.771, 4.534, 8.506], [8.822, 2.155, 8.652], [4.677, 1.736, 8.532], [5.731, 4.19, 9.838], [8.435, 2.931, 7.286], [2.295, 8.681, 10.104], [6.947, 5.214, 12.598], [3.02, 5.236, 11.601], [4.135, 0.185, 12.44], [1.352, 7.004, 6.538], [7.817, 1.752, 6.301], [5.42, 7.312, 5.45], [9.778, 3.491, 6.586], [7.537, 0.416, 13.158], [3.579, 0.453, 6.095], [5.442, 0.147, 11.463], [2.006, 3.444, 6.475], [3.602, 8.143, 10.985], [9.753, 10.49, 5.943], [1.272, 7.04, 8.171], [3.477, 6.757, 11.823], [5.799, 8.831, 6.017], [3.714, 9.13, 12.267], [2.869, 7.014, 5.989], [0.575, 2.401, 12.27], [7.788, 0.97, 9.067], [6.238, 1.427, 8.856], [0.658, 9.84, 6.44], [8.262, 4.578, 10.364], [2.009, 0.063, 5.885], [0.244, 6.157, 10.42], [0.725, 9.852, 8.049], [7.915, 0.624, 10.626], [4.002, 7.942, 16.302], [3.978, 0.544, 7.673], [3.627, 3.347, 6.298], [10.047, 7.419, 11.12], [0.889, 0.434, 10.42], [5.976, 8.555, 7.61], [4.214, 4.76, 5.699], [7.401, 4.099, 7.809], [10.129, 8.681, 10.126], [0.379, 7.681, 12.476], [4.159, 2.143, 10.03], [8.337, 5.312, 11.819], [1.293, 5.818, 9.278], [6.828, 0.916, 11.813], [1.846, 4.873, 12.662], [0.942, 9.516, 9.631], [9.492, 4.684, 12.789], [4.566, 9.791, 5.534], [4.319, 6.324, 6.194], [6.29, 2.481, 11.771], [2.631, 5.286, 10.009], [6.781, 4.425, 22.018], [9.369, 2.672, 23.116], [4.118, 9.674, 23.109], [0.502, 4.469, 17.585], [9.371, 9.672, 23.114], [8.222, 0.926, 23.542], [5.372, 6.173, 21.533], [2.651, 6.174, 21.729], [1.535, 4.425, 22.02], [2.303, 9.442, 16.405], [3.1, 5.411, 15.736], [7.719, 9.677, 18.972], [9.368, 6.171, 23.116], [5.412, 4.428, 23.493], [8.258, 9.643, 17.061], [0.663, 3.338, 15.149], [0.162, 7.927, 23.482], [2.091, 5.526, 18.246], [4.142, 4.09, 11.864], [1.535, 7.926, 22.013], [7.41, 6.903, 17.792], [8.221, 4.425, 23.544], [4.057, 10.485, 16.196], [0.162, 4.42, 23.49], [5.397, 6.254, 14.703], [9.119, 1.374, 15.325], [9.101, 7.643, 17.102], [0.532, 9.596, 19.318], [1.11, 0.489, 16.493], [6.784, 7.92, 22.014], [1.154, 8.199, 17.566], [2.648, 2.677, 21.733], [4.027, 7.62, 19.157], [4.193, 1.254, 19.308], [9.381, 8.398, 18.988], [0.124, 2.667, 21.534], [5.713, 2.679, 19.488], [7.902, 6.171, 21.722], [9.83, 2.641, 17.397], [5.369, 2.683, 21.533], [6.785, 0.925, 22.015], [2.648, 9.676, 21.721], [5.937, 6.304, 19.073], [5.411, 0.926, 23.481], [7.92, 10.127, 14.947], [4.567, 9.6, 19.54], [8.222, 7.918, 23.542], [6.557, 8.129, 19.928], [7.897, 2.677, 21.728], [2.972, 7.929, 23.54], [5.783, 9.585, 18.001], [4.119, 2.676, 23.119], [5.023, 5.77, 17.295], [1.532, 0.925, 22.015], [9.333, 0.464, 19.333], [2.971, 0.923, 23.54], [1.469, 7.971, 20.005], [0.12, 9.676, 21.529], [5.412, 7.925, 23.485], [3.589, 4.123, 17.246], [9.329, 2.478, 19.486], [2.971, 4.428, 23.55], [4.12, 6.176, 23.118], [7.833, 2.559, 16.367], [5.371, 9.671, 21.526], [2.782, 1.013, 12.089], [4.65, 2.822, 16.258], [6.699, 4.561, 19.917], [0.127, 6.17, 21.536], [10.289, 4.18, 19.367], [0.162, 0.92, 23.488], [7.894, 9.672, 21.732], [2.676, 9.986, 18.529], [0.18, 1.844, 15.979], [4.882, 1.334, 15.414], [6.414, 8.93, 15.129], [2.314, 7.198, 18.687], [8.581, 6.914, 11.545], [6.602, 1.091, 15.842], [6.651, 0.739, 19.944], [4.371, 4.008, 19.052], [5.281, 9.197, 16.352], [9.928, 5.867, 16.806], [9.412, 8.598, 15.017], [7.514, 2.643, 18.399], [2.534, 1.351, 18.693], [1.844, 8.621, 14.696], [7.346, 4.088, 15.322], [6.561, 5.134, 14.229], [0.52, 3.857, 13.31], [1.258, 1.032, 19.867], [2.083, 2.809, 17.747], [0.352, 8.839, 13.818]]}, "structure_after_r2SCAN": {"cell_angstrom": [10.5, 10.5, 29.0], "elements": "Si O Si O O Si Si O Si O O O O Si O Si O O O O Si O Si O O Si Si Si O O O O Si O O Si O O O Si O O O Si O Si O O O O O O O Si Si O O O O O O O Si Si Si O Si O O Si O O Hf Hf Hf Hf Hf O O O Hf Hf O Hf Hf O O O O O O Hf O O O O O O Hf Hf O Hf O O O O O O Hf O O O Hf O Hf O Hf Hf O O O O O Hf O Hf O O O O O Hf Hf O Hf Hf O O O O O O O O O Al Al O Al O O O O Al O O O Al O O Al Ti O O Ti", "tags": "111100101001000000000101111000010101001010100010101100110001111111110011222122222111221121121212111112121112121222121121221212121221122121112122111111111111111111111", "positions_angstrom": [[7.066, 4.78, 9.254], [4.629, 0.861, 13.809], [1.19, 1.04, 11.815], [0.306, 10.632, 12.862], [0.617, 8.298, 5.942], [5.634, 7.336, 8.623], [5.043, 3.22, 10.872], [6.863, 6.361, 9.072], [4.284, 7.028, 15.832], [8.092, 10.269, 8.018], [0.619, 5.64, 6.078], [4.863, 7.99, 9.907], [3.835, 1.949, 5.452], [0.667, 4.243, 6.908], [4.625, 6.351, 7.797], [8.202, 0.136, 6.424], [4.425, 3.103, 7.693], [7.179, 9.641, 5.612], [0.771, 4.534, 8.506], [8.822, 2.155, 8.652], [4.677, 1.736, 8.532], [5.666, 4.221, 9.787], [8.435, 2.931, 7.286], [2.309, 8.672, 10.093], [6.886, 5.298, 12.719], [3.027, 5.286, 11.567], [4.147, 0.198, 12.444], [1.352, 7.004, 6.538], [7.817, 1.752, 6.301], [5.42, 7.312, 5.45], [9.778, 3.491, 6.586], [7.581, 0.71, 13.18], [3.579, 0.453, 6.095], [5.474, 0.189, 11.493], [2.006, 3.444, 6.475], [3.628, 8.165, 10.965], [9.753, 10.49, 5.943], [1.272, 7.04, 8.171], [3.541, 6.781, 11.802], [5.799, 8.831, 6.017], [3.731, 9.151, 12.245], [2.869, 7.014, 5.989], [0.637, 2.538, 12.021], [7.788, 0.97, 9.067], [6.238, 1.427, 8.856], [0.658, 9.84, 6.44], [8.164, 4.589, 10.434], [2.009, 0.063, 5.885], [0.262, 6.201, 10.454], [0.725, 9.852, 8.049], [7.921, 0.647, 10.631], [3.948, 8.586, 16.23], [3.978, 0.544, 7.673], [3.627, 3.347, 6.298], [10.051, 7.445, 11.18], [0.981, 0.474, 10.321], [5.976, 8.555, 7.61], [4.214, 4.76, 5.699], [7.401, 4.099, 7.809], [10.158, 8.717, 10.192], [0.307, 7.76, 12.589], [4.138, 2.134, 10.026], [8.246, 5.359, 11.871], [1.276, 5.829, 9.278], [6.835, 1.018, 11.797], [1.825, 5.01, 12.604], [0.965, 9.518, 9.62], [9.429, 4.729, 12.794], [4.566, 9.791, 5.534], [4.319, 6.324, 6.194], [6.267, 2.558, 11.719], [2.637, 5.333, 9.982], [6.506, 4.873, 22.053], [9.093, 3.12, 23.152], [3.842, 10.122, 23.144], [0.56, 5.023, 17.847], [9.095, 10.119, 23.149], [7.946, 1.373, 23.577], [5.096, 6.621, 21.568], [2.375, 6.622, 21.764], [1.259, 4.873, 22.055], [2.24, 9.943, 16.426], [2.97, 6.142, 15.566], [7.573, 10.08, 19.002], [9.092, 6.618, 23.151], [5.137, 4.875, 23.528], [8.187, 10.133, 17.115], [0.776, 3.452, 14.917], [-0.114, 8.375, 23.518], [2.198, 6.019, 18.285], [4.1, 4.104, 11.84], [1.259, 8.373, 22.048], [7.222, 7.399, 17.753], [7.945, 4.873, 23.579], [3.939, 11.174, 16.287], [-0.114, 4.868, 23.525], [5.413, 6.762, 14.731], [9.088, 1.828, 15.516], [8.912, 8.051, 17.064], [0.391, 10.025, 19.227], [1.001, 0.966, 16.878], [6.508, 8.368, 22.049], [1.175, 8.659, 17.565], [2.372, 3.125, 21.768], [3.954, 8.164, 19.17], [3.941, 1.771, 19.396], [9.286, 8.799, 18.916], [-0.152, 3.115, 21.569], [5.688, 3.081, 19.48], [7.627, 6.619, 21.758], [9.875, 3.238, 17.475], [5.093, 3.131, 21.568], [6.509, 1.373, 22.05], [2.372, 10.123, 21.756], [5.733, 6.85, 19.013], [5.135, 1.374, 23.516], [7.903, 10.601, 15.033], [4.434, 10.236, 19.56], [7.946, 8.365, 23.577], [6.456, 8.557, 19.956], [7.621, 3.124, 21.763], [2.696, 8.376, 23.575], [5.671, 10.095, 18.017], [3.843, 3.124, 23.154], [4.806, 6.328, 17.247], [1.256, 1.372, 22.05], [9.131, 0.826, 19.463], [2.696, 1.371, 23.575], [1.308, 8.438, 20.011], [-0.156, 10.124, 21.564], [5.136, 8.373, 23.52], [3.5, 4.555, 16.723], [9.568, 2.796, 19.543], [2.695, 4.876, 23.585], [3.844, 6.623, 23.154], [7.799, 3.024, 16.526], [5.095, 10.118, 21.561], [2.77, 1.013, 12.129], [4.35, 3.48, 15.346], [6.284, 5.049, 19.93], [-0.149, 6.618, 21.571], [10.544, 4.602, 19.64], [-0.114, 1.368, 23.523], [7.618, 10.12, 21.767], [2.551, 10.465, 18.616], [0.191, 2.322, 16.11], [4.789, 1.832, 15.195], [6.379, 9.456, 15.229], [2.272, 7.706, 18.731], [8.563, 6.944, 11.558], [6.469, 1.691, 15.859], [6.352, 1.086, 19.956], [4.617, 3.967, 18.204], [5.19, 9.862, 16.359], [9.893, 6.345, 17.033], [9.305, 9.0, 15.037], [7.601, 3.027, 18.589], [2.352, 1.837, 18.562], [1.704, 9.233, 14.718], [7.251, 4.572, 15.549], [6.395, 5.434, 14.333], [0.515, 3.928, 13.156], [0.95, 1.661, 19.695], [2.028, 3.348, 17.544], [0.223, 9.097, 13.781]]}, "run_times": ["melt and quench of 2 cells with the learned potential PET-MAD, 64 runs (165 atoms): 2,324 to 6,083 s each on 4 vCPUs (AMD EPYC, Intel Xeon).", "r²SCAN relaxation, 128 runs (165 atoms): 109 to 715 s each on 16 vCPUs (AMD EPYC, Intel Xeon).", "HSE06 single point, 4 runs (165 atoms): 461 to 932 s each on 16 vCPUs (AMD EPYC, Intel Xeon)."]}